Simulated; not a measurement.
{"formula": "FeNi2CuN", "space_group": "P4/mmm", "property": "optical response and colour of a metal", "method": {"name": "r²SCAN", "program": "dft", "known_error": "In our tests on 21 metals, its reflectance near 633 nm missed the measured one by 4 percentage points in the median, but by 19 to 28 in copper, TiN and AuAl₂, and in an earlier test by 38 in VN."}, "notes": ["The spectrum is that of independent particles, without local fields or spin–orbit coupling. The free electrons' damping isn't calculated, but taken as 0.1 eV. The transitions between bands are smeared by 0.1 eV, and their lifetimes, which would smooth peaks and dips, are left out.", "A reflectance is a flat surface's at normal incidence, and the colour is that of its mirror reflection in daylight. They and ε are means over polarisations. The film is free-standing and has that mean ε, and the sunlight is AM1.5G. The sphere is far smaller than the wavelength, and a value for a range is a mean over photon energy.", "r²SCAN puts the filled d bands of Cu too high, so any transitions from them begin too low, in a true metal by some tenths of an eV. These are the figures of the magnetic order that is given, and can change much with that order. The plasma energy and colour can be far off if the moments are false.", "The lowest plasmon is taken as the first energy at which ε₁ rises through zero with an ε₂ under 2, or under 5 if that zero is sharp. The strongest peak of energy loss can lie far higher. Over 8 eV ε₁ often grazes zero, so the plasmon can be many eV wide, and another zero could have counted. Its energy hasn't been tested against measurement.", "The remaining notes are on the crystal's structure and ground state.", "r²SCAN can give a metal moments that are too large, or that the real one lacks, and can choose the wrong order."], "caution": "The crystal's structure or ground state is in some doubt; see the notes after the results.", "values": {"unscreened_plasma_energy_of_free_electrons_eV": 2.25, "least_unscreened_plasma_energy_over_polarisations_eV": 1.79, "polarisation_of_plasmon_and_onset": "across c", "lowest_plasmon_eV": 12.17, "interband_onset_eV": null, "reflectance_percent": {"450 nm": 43, "550 nm": 45, "633 nm": 50, "650 nm": 52}, "permittivity_at_633_nm": {"ε1": -1.5, "ε2": 14}, "interband_ε2": {"0.5 eV": 59, "0.75 eV": 40, "1 eV": 28, "1.25 eV": 32, "1.5 eV": 26, "2 eV": 14, "3 eV": 10, "5 eV": 10}, "plasmonic_quality_−ε1/ε2_at_633_nm": 0.11, "colour_CIELAB": {"L*": 73, "a*": 4, "b*": 3, "C*": 5}, "sunlight_absorbed_by_an_opaque_piece_percent": 47, "daylight_through_a_10_nm_film_percent": 34, "width_of_hyperbolic_range_eV": 0.0, "absorption_of_a_small_sphere_in_water_um2_per_um3": {"400 to 700 nm": 19, "700 to 1350 nm": 5.5}, "mean_interband_ε2_from_800_to_2500_nm": 35}, "structure": {"cell": {"a": 3.726, "c": 3.762}, "sites": [["Fe", "1a", 0, 0, 0], ["Ni", "2e", 0, 0.5, 0.5], ["Cu", "1c", 0.5, 0.5, 0], ["N", "1b", 0, 0, 0.5]], "relaxed_in": "r²SCAN", "starting_structure": "a calculated one from the Alexandria database"}, "ground_state": {"method": "r²SCAN", "program": "dft", "energy_above_hull_meV_per_atom": 55, "magnetic_order": "antiferromagnetic", "kind_of_order_is_decided_in_this_method": false}, "notes_on_the_results": {"notes": ["The free electrons' plasma energy is 2.25 eV (2.4 across c and 1.8 along c). The plasmon is given for light polarised across c, where the crystal conducts best. That polarisation's ε₁ first rises through zero at 0.64 eV, but with an ε₂ of 39 that is too damped to count as a plasmon. The lowest zero that is sharp, or has little loss, is the plasmon at 12.17 eV.", "For light polarised across c, the ε₂ of the transitions between bands is already over 1 at 0.3 eV, the lowest energy that is looked at, so no onset is given. A clear window, in which it stays under 1 just above the plasmon, is looked for only where the plasmon lies under 5 eV.", "At 633 nm, depending on the polarisation, it reflects 51% across c and 48% along c, a contrast of 3 points.", "The absorption of a small sphere of it in water has no strong, clear peak between 0.5 and 5 eV, but rises to 48 μm² per μm³ by 5 eV. The sphere's plasmon needs ε₁ near −3.5 and a small ε₂.", "From 0.3 eV, the lowest energy that is looked at, to 1.07 eV, ε₁ is negative for one polarisation and positive for another, and that is the widest of several such stretches. But to count as hyperbolic it has to be larger in size than ε₂ in both, and no such range is 0.05 eV wide. Within that stretch it comes nearest at 0.84 eV, where ε is 8.3 + 34i across c and −11 + 41i along c.", "The remaining notes are on the crystal's structure and ground state.", "The magnetic order is undecided, since the lowest states are too close to rank with confidence."]}, "run_times": {"this_property": ["r²SCAN single point with independent-particle optics (10 atoms, 980 k-points, 490-point k-mesh for the optics, 143 bands, k·p interpolation between the k-points, spin-polarised): 62 s on 16 vCPUs (AMD EPYC)."]}}